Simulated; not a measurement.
{"formula": "Tl3U3ZrS8", "space_group": "R-3m", "property": "band gap", "method": {"name": "HSE06, without phonons or spin–orbit coupling", "program": "dft", "known_error": "In our tests HSE06 and r²SCAN disagreed on which magnets are half-metals, as on Co₂MnSi and Co₂FeSi, and we have no test of one spin's gap against measurement."}, "notes": ["HSE06 exaggerates a metal's splitting of the spins, and can make a half-metal of one that really has no such gap, or no moments.", "The calculation keeps the crystal's symmetry, so it could miss a gap that needs orbitals or charges to order, or atoms to pair.", "The remaining notes are on the crystal's structure and ground state.", "A partly filled 5f shell has several states in r²SCAN, and a calculation can end in one that is up to 0.1 eV per atom above the lowest, with another gap and another ranking of the magnetic orders.", "The ground state's moments on uranium are the spins alone, without the orbital moments that spin–orbit coupling brings. The real moments on uranium, and their order, may be quite different, or they may vanish.", "r²SCAN puts the filled 5f levels of uranium too high and the empty ones too low, which can close a gap, and then makes its magnetic order unreliable.", "r²SCAN+rVV10 can give a metal moments that are too large, or that the real one lacks, and can choose the wrong order."], "caution": "Some of these results are doubtful; see the notes after them.", "structure": {"cell": {"a": 7.893, "c": 22.777}, "sites": [["Tl", "9d", 0.5, 0, 0.5], ["U", "9e", 0.5, 0, 0], ["Zr", "3a", 0, 0, 0], ["S", "6c", 0, 0, 0.2638], ["S", "18h", 0.1571, 0.8429, 0.0656]], "relaxed_in": "r²SCAN+rVV10", "starting_structure": "a calculated one from the Alexandria database"}, "values": {"band_gap_eV": 0.0, "gap_of_one_spin_eV": 2.29}, "ground_state": {"method": "r²SCAN+rVV10", "program": "dft", "energy_above_hull_meV_per_atom": 63, "band_gap_eV": 0.0, "band_gap_with_spin_orbit_eV": 0.0, "magnetic_order": "ferromagnetic", "kind_of_order_is_decided_in_this_method": false}, "notes_on_the_results": {"notes": ["The valence and conduction bands overlap, by at least 0.10 eV.", "It is a half-metal in HSE06: the minority spin has a gap of 2.29 eV, with the Fermi level about 2.0 eV above the gap's lower edge.", "HSE06's state is the lower of two that were found with the d or f orbitals filled differently, by 3 meV per atom.", "In r²SCAN+rVV10 it is a half-metal too.", "The remaining notes are on the crystal's structure and ground state.", "The magnetic order is undecided, since the lowest states are too close to rank with confidence.", "The ground state's bands, in r²SCAN+rVV10, touch or overlap only slightly, and that functional can close a real gap.", "Spin–orbit coupling takes the ground state's density of states at the Fermi level from 0.18 to 0.50 per eV per atom."]}, "run_times": {"this_property": ["HSE06 single point with band energies (15 atoms, 50 k-points, bands at 8 k-points, spin-polarised): 27 min on 16 vCPUs (Intel Xeon).", "HSE06 single point with band energies (15 atoms, 50 k-points, bands at 8 k-points, spin-polarised): 12 min on 32 vCPUs (AMD EPYC).", "PBEsol+U single point, 3 runs (15 atoms, 2×2×2 k-mesh, spin-polarised): 31 s to 2.0 min each on 4 vCPUs (Intel Xeon), summing to 3.3 min.", "PBEsol+U search for the lowest filling of the orbitals (15 atoms, 2×2×2 k-mesh, spin-polarised, light settings): 2.6 min on 4 vCPUs (Intel Xeon).", "HSE06 single point with band energies, with its SCF unconverged, 4 runs (15 atoms, 50 k-points, bands at 8 k-points, spin-polarised): 2.6 to 4.6 min each on 32 vCPUs (Intel Xeon), summing to 14 min.", "Together these used 22 vCPU-hours."]}}